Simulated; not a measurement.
{"formula": "Fe3O4", "space_group": "Fd-3m", "property": "relaxed structure and ground state", "method": {"name": "B3LYP", "program": "dft", "in_general": "The crystal is relaxed with density functional theory in a plane-wave PAW code, using B3LYP, a hybrid functional that was fitted to molecules, with a fifth of exact exchange, with spin. DFT starts from a learned potential's guess (PET-MAD or PET-OMat) where that lies near the starting structure, and from the starting structure too where the guess goes far. A few collinear magnetic orders are tried wherever a moment survives, and the relaxation keeps the starting symmetry unless such an order lowers it. All this is at 0 K, for perfectly ordered crystals, without zero-point energy, spin–orbit coupling, a Hubbard U or long-range dispersion forces. Here r²SCAN relaxes each crystal first and searches its magnetic orders. B3LYP then relaxes it again on a coarser k-mesh, and its energy is corrected to the usual mesh by the change that r²SCAN shows between the two. In HSE06, where we tested it, that leaves an error of about 2 meV per atom in an insulator, and up to 20 in a metal. Where both functionals give a crystal no moments and a gap of over 0.15 eV, and r²SCAN shows that the coarser mesh displaces its structure, that is corrected in the same way."}, "caution": "Some of these results are doubtful; see the notes after them.", "structure": {"origin_choice": 2, "cell": {"a": 8.477}, "sites": [["Fe", "8a", 0.125, 0.125, 0.125], ["Fe", "16d", 0.5, 0.5, 0.5], ["O", "32e", 0.2544, 0.2544, 0.2544]], "relaxed_in": "B3LYP", "starting_structure": "a measured one from the Crystallography Open Database", "before_relaxation": {"space_group": "Fd-3m", "origin_choice": 2, "cell": {"a": 8.395}, "sites": [["Fe", "8a", 0.125, 0.125, 0.125], ["Fe", "16d", 0.5, 0.5, 0.5], ["O", "32e", 0.2546, 0.2546, 0.2546]]}}, "values": {"volume_Å3_per_atom": 10.88, "density_g_per_cm3": 5.05, "formation_energy_eV_per_atom": -1.776, "band_gap_eV": 0.91, "least_direct_gap_eV": 1.05, "magnetic_order": "ferrimagnetic", "net_spin_moment_μB_per_formula_unit": 4.0, "largest_atomic_spin_moment_μB": 3.92}, "measured": ["Measured at 293 K: a = 8.395 Å (Gatta et al., Physics and Chemistry of Minerals, 2007; COD 9010939). The relaxed volume is 3.0% larger. In the measured cell, the relaxed fractional coordinates put every atom within 0.01 Å of its measured place."], "notes_on_the_results": {"notes": ["Relaxed Fe₃O₄: space group Fd-3m, 14 atoms in the primitive cell, 10.88 Å³ per atom, 5.05 g/cm³", "Neighbours: Fe1 has 4 O at 1.90 Å [FeO₄ tetrahedron]. Fe2 has 6 O at 2.08 Å [FeO₆ octahedron]. O has 4 Fe (1 at 1.90 and 3 at 2.08 Å). The shortest Fe–Fe distance is 3.00 Å.", "Formation energy: −1.776 eV per atom, from ferromagnetic bcc Fe (space group Im-3m) and O₂ molecules.", "Magnetism: ferrimagnetic, with a net moment of 4.00 μB per formula unit (μ₀M = 0.612 T). Spins are parallel out to 3.00 Å, and opposed in all of the Fe1–Fe2 pairs at 3.51 Å and in none of the Fe1–Fe1 pairs at 3.67 Å. The moments within atomic spheres, whose radii are about 0.4 of each atom's shortest bond and so grow with it, are Fe1 −3.70; Fe2 3.92 and 3.44; O 0.09 and 0.03 μB. r²SCAN searched the magnetic orders from 11 collinear starts. B3LYP ran two states with opposed spins, and at least the lowest was then relaxed in it, as were parallel spins. In B3LYP it lies 207 meV per Fe below them. In r²SCAN itself, the best order with opposed spins lies 241 meV per Fe below parallel spins.", "The d or f electrons can settle in several states. Started from orbitals that a U had ordered, they end 24 meV per atom lower than from the usual start, before B3LYP moves any atom, and that state is given. The U itself isn't in the result.", "This state strains the crystal by up to 0.7% and shifts atoms by up to 0.06 Å, which is averaged out in the structure above. Before that averaging, half of Fe2 has 6 O (2 at 2.04 and 4 at 2.06 Å) and half has 6 O (4 at 2.10 and 2 at 2.15 Å).", "B3LYP began from r²SCAN's result, and ran on a coarser k-mesh. r²SCAN makes this crystal a metal, unlike B3LYP, so it can't correct the energy for that mesh, which may leave it off by a few meV per atom.", "r²SCAN had relaxed the crystal to 10.41 Å³ per atom.", "Band gap (B3LYP): 0.91 eV, indirect, from X to Γ. Both edges belong to the minority spin. The least direct gap within one spin is 1.05 eV, at X. On this structure r²SCAN has no gap."]}, "run_times": {"this_calculation": ["r²SCAN single point, 17 runs: from 4 s (14 atoms, 5×5×5 k-mesh, light settings) to 1.7 min (14 atoms, 5×5×5 k-mesh, spin-polarised) on 4 vCPUs, summing to 11 min.", "r²SCAN single point, 4 runs (spin-polarised): from 23 s (14 atoms, 8×8×8 k-mesh) to 3.5 min (14 atoms, 576 k-points) on 16 vCPUs (AMD EPYC), summing to 7.5 min.", "r²SCAN relaxation, 2 runs (14 atoms, 7×7×7 k-mesh, spin-polarised, 5 steps): 21 to 41 s each on 16 vCPUs.", "r²SCAN+U single point, 16 runs (14 atoms): from 15 s (4×4×4 k-mesh, spin-polarised) to 4.3 min (5×5×5 k-mesh, spin-polarised, light settings) on 4 vCPUs, summing to 15 min.", "r²SCAN+U single point, 4 runs (spin-polarised): from 17 s (14 atoms, 7×7×7 k-mesh) to 53 s (28 atoms, 64 k-points, light settings) on 16 vCPUs, summing to 1.9 min.", "r²SCAN+U search for the lowest filling of the orbitals, 2 runs (14 atoms, 16 k-points, spin-polarised, light settings): 25 s to 3.9 min each on 4 vCPUs.", "B3LYP single point, 8 runs (14 atoms, 5×5×5 k-mesh, spin-polarised): 95 s to 24 min each on 16 vCPUs, summing to 64 min.", "PBEsol+U single point, 8 runs (14 atoms, 16 k-points, spin-polarised): 2 to 68 s each on 4 vCPUs, summing to 2.5 min.", "PBEsol+U search for the lowest filling of the orbitals, 4 runs (14 atoms, 16 k-points, spin-polarised, light settings): 50 s to 3.0 min each on 4 vCPUs, summing to 7.3 min.", "PBEsol+U single point, with its SCF unconverged (14 atoms, 16 k-points, spin-polarised): 14 s on 4 vCPUs (AMD EPYC).", "B3LYP relaxation, 3 runs (14 atoms, 5×5×5 k-mesh, spin-polarised): from 18 min (6 steps) to 41 min (7 steps) on 16 vCPUs, summing to 78 min.", "r²SCAN single point with band energies, 2 runs (14 atoms, 576 k-points, spin-polarised): 2.0 min (bands at 25 k-points) and 2.3 min (bands at 244 k-points) on 16 vCPUs (AMD EPYC).", "B3LYP single point with band energies, 2 runs (14 atoms, 5×5×5 k-mesh, bands at 7 k-points, spin-polarised): 5.9 to 31 min each on 16 vCPUs.", "Together these used 54 vCPU-hours."]}}